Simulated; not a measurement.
{"formula": "Lu", "space_group": "P6_3/mmc", "property": "relaxed structure and ground state", "method": {"name": "BEEF-vdW", "program": "VASP 6.6.1", "in_general": "The crystal is relaxed with density functional theory in VASP, a plane-wave PAW code, using BEEF-vdW, a nonlocal van der Waals functional that was trained on molecules, solids and surfaces, with spin. DFT starts from a learned potential's guess (PET-MAD or PET-OMat) where that lies near the starting structure, and from the starting structure too where the guess goes far. A few collinear magnetic orders are tried wherever a moment survives, and the relaxation keeps the starting symmetry unless such an order lowers it. All this is at 0 K, for perfectly ordered crystals, without zero-point energy, spin–orbit coupling or a Hubbard U. VASP gives the energies, forces and stresses, and our own optimiser moves the atoms and the cell, with the stress corrected for the finite cutoff."}, "values": {"volume_Å3_per_atom": 29.31, "density_g_per_cm3": 9.91, "formation_energy_eV_per_atom": 0.0, "band_gap_eV": 0.0, "magnetic_order": "none"}, "structure": {"cell": {"a": 3.516, "c": 5.476}, "sites": [["Lu", "2c", "1/3", "2/3", 0.25]], "relaxed_in": "BEEF-vdW", "starting_structure": "a measured one from the Crystallography Open Database", "before_relaxation": {"space_group": "P6_3/mmc", "cell": {"a": 3.51, "c": 5.567}, "sites": [["Lu", "2c", "1/3", "2/3", 0.25]]}}, "measured": ["Measured at an unlisted temperature: a = 3.510 Å and c = 5.567 Å (Harris and Raynor, Journal of the Less-Common Metals 17, 336, 1969; COD 1538083). The relaxed volume is 1.3% smaller."], "notes_on_the_results": {"notes": ["Relaxed Lu: space group P6_3/mmc, 2 atoms in the primitive cell, 29.31 Å³ per atom, 9.91 g/cm³", "Neighbours: Lu has 12 Lu (6 at 3.41 and 6 at 3.52 Å) [anticuboctahedron].", "Formation energy: 0.000 eV per atom, from hcp Lu (space group P6_3/mmc).", "Magnetism: no moments. No lower state came from starting with parallel or opposed spins.", "Band gap (BEEF-vdW): none, so it is a metal. The density of states at the Fermi level, averaged over about 0.1 eV, is 1.76 per eV per atom."]}, "run_times": {"this_calculation": ["VASP, BEEF-vdW single point, 7 runs (light settings): from 22 s (2 atoms, 108 k-points, spin-polarised) to 2.1 min (4 atoms, 504 k-points, spin-polarised) on 16 vCPUs, summing to 7.0 min.", "The learned potential PET-OMat, finite-difference Hessian to precondition DFT's relaxation, 2 runs (2 atoms): 9 s each on 4 vCPUs (Intel Xeon).", "VASP, BEEF-vdW relaxation, 2 runs (2 atoms): 2.2 min (1,008 k-points, 4 steps) and 3.0 min (2,250 k-points, 3 steps) on 16 vCPUs (AMD EPYC).", "VASP, BEEF-vdW single point with band energies (2 atoms, 847 k-points, bands at 174 k-points): 38 s on 16 vCPUs (Intel Xeon).", "Together these used 3.4 vCPU-hours."]}}